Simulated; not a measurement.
{"formula": "FeAlO(PO4)", "space_group": "P2_1/c", "property": "lattice thermal conductivity", "of": {"temperature_K": 300}, "method": {"name": "the phonons' Boltzmann equation with three-phonon, four-phonon and isotope scattering but none by spins, and wave-like tunnelling between branches, on forces from r²SCAN+U", "program": "The DFT code, phono3py 4.13 and FourPhonon 1.3, with our own scripts for the force constants", "known_error": "In our test of r²SCAN near 300 K on 44 crystals that are bonded in three dimensions, it lay typically 13% above single crystals' measured values and 50% above polycrystals', and one in ten was off by a factor of 2. None of those was a metal or a magnet, or held hydrogen."}, "notes": ["The crystal is taken as perfectly ordered, and any mixing of its elements on one kind of site, as in a solid solution, would usually lower the conductivity, and greatly if their masses differ widely.", "The conductivity is a mean over directions, for the perfect lattice as it is at 0 K, whether or not that survives to this temperature.", "The force constants were fitted to the forces in 70 randomly displaced supercells, with Born charges found by perturbation theory with PBEsol+U, on the crystal as relaxed in that, with a U of 3.5 eV on Fe.", "The forces are those of the antiferromagnetic state that was calculated, at 0 K. Heat that the spins carry is left out, and so is their scattering of phonons. That scattering would lower the lattice's part, above all where the spins are disordered. In our test at 300 K, MnF₂, MnO and MnTe, and NiO and Fe₂O₃ with a U, came out at 0.7 to 1.4 times their measured conductivities, but Cr₂O₃ at 3.4 times.", "The strongest bonds set the cubic forces' share, which says little of a loosely held atom.", "The carriers' medians are weighted by the heat that each mode carries, and that of the free path needn't be the product of the other two. These medians follow whichever modes still carry the heat, so more scattering can raise them.", "Branches are counted from the lowest at each wavevector.", "The phonons' mesh has 245 wavevectors, and a listed mode's share of the heat is that of all its equivalent wavevectors together. The modes nearest Γ also stand for the longer waves that the mesh misses, so their shares, and those of the lowest frequencies, depend on the mesh.", "Tunnelling between branches is in the conductivity, and is left out of the shares of the heat and of the medians.", "The grains' walls are taken to scatter every phonon. The values by axis within one grain have the bulk crystal's tunnelling.", "An element's sites are numbered in the order in which the structure lists them.", "The heat capacity and the diffusivity too are the vibrations' alone.", "Wavevectors q are in the reciprocal axes of the conventional cell.", "The remaining notes are on the crystal's structure and ground state.", "In our tests on oxides, the gap in r²SCAN with a U missed measured ones by 0.5 eV on average, and was about as often too wide as too narrow.", "r²SCAN+U can choose the wrong magnetic order, or give one to a crystal that really has none."], "caution": "The crystal's structure or ground state is in some doubt; see the notes after the results.", "values": {"conductivity_W_per_m_K": 6.3, "conductivity_by_axis_W_per_m_K": {"a": 5.9, "b": 6.5, "c": 6.3}, "principal_conductivities_W_per_m_K": [5.6, 6.5, 6.8], "isotopically_pure_conductivity_W_per_m_K": 6.3, "conductivity_in_100_nm_grains_W_per_m_K": 3.9, "conductivity_by_axis_within_one_100_nm_grain_W_per_m_K": {"a": 3.5, "b": 4.0, "c": 4.0}, "frequency_below_which_heat_is_carried_in_100_nm_grains_cm-1": {"50%": 74, "90%": 219}, "percent_of_heat_by_the_lowest_three_branches_in_100_nm_grains": 61, "lattice_thermal_diffusivity_mm2_per_s": 3.0, "isochoric_heat_capacity_MJ_per_m3_K": 2.1, "heat_carriers": {"median_free_path_nm": 63, "median_speed_km_per_s": 3.2, "median_lifetime_ps": 15, "percent_of_heat_capacity_that_carries_half_the_heat": 0.61}, "frequency_below_which_heat_is_carried_cm-1": {"50%": 58, "90%": 173}, "percent_of_heat_by_frequency_cm-1": {"0 to 25": 7, "25 to 50": 33, "50 to 75": 28, "75 to 100": 12, "100 to 125": 5, "125 to 150": 3, "150 to 175": 2, "175 to 200": 3, "200 to 225": 1, "225 to 250": 1, "over 250": 5}, "percent_of_heat_by_branch": {"1": 32, "2": 26, "3": 18, "4": 4, "5": 2, "6": 1, "7 to 96": 17}, "modes_that_carry_the_most_heat": [{"branch": 1, "at": "q = (0, 1/5, 0)", "equivalent_wavevectors": 2, "frequency_cm-1": 22, "speed_km_per_s": 3.4, "lifetime_ps": 150, "percent_of_heat": 3.6}, {"branch": 1, "at": "q = (1/7, 0, 0)", "equivalent_wavevectors": 2, "frequency_cm-1": 21, "speed_km_per_s": 3.3, "lifetime_ps": 130, "percent_of_heat": 3.2}, {"branch": 1, "at": "q = (1/7, 1/5, 0)", "equivalent_wavevectors": 4, "frequency_cm-1": 31, "speed_km_per_s": 3.4, "lifetime_ps": 67, "percent_of_heat": 3.1}, {"branch": 2, "at": "q = (0, 0, 1/7)", "equivalent_wavevectors": 2, "frequency_cm-1": 32, "speed_km_per_s": 3.7, "lifetime_ps": 63, "percent_of_heat": 2.7}, {"branch": 3, "at": "q = (1/7, 0, 0)", "equivalent_wavevectors": 2, "frequency_cm-1": 47, "speed_km_per_s": 6.7, "lifetime_ps": 26, "percent_of_heat": 2.7}, {"branch": 1, "at": "q = (0, 0, 1/7)", "equivalent_wavevectors": 2, "frequency_cm-1": 26, "speed_km_per_s": 3.3, "lifetime_ps": 76, "percent_of_heat": 2.6}, {"branch": 2, "at": "q = (0, 1/5, 1/7)", "equivalent_wavevectors": 4, "frequency_cm-1": 41, "speed_km_per_s": 3.8, "lifetime_ps": 30, "percent_of_heat": 2.1}, {"branch": 2, "at": "q = (1/7, 0, 0)", "equivalent_wavevectors": 2, "frequency_cm-1": 27, "speed_km_per_s": 4.0, "lifetime_ps": 50, "percent_of_heat": 1.9}], "heat_capacity_weighted_anharmonic_linewidth_percent_of_frequency": 1.6, "cubic_forces_at_classical_thermal_displacements_percent_of_harmonic": 13, "four_phonon_percent_of_heat_carrying_phonons_scattering": 12, "tunnelling_percent_of_conductivity": 6}, "structure": {"cell": {"a": 7.137, "b": 10.545, "c": 5.499, "beta": 98.01}, "sites": [["Fe", "4e", 0.0179, 0.1445, 0.1064], ["Al", "4e", 0.3578, 0.174, 0.5533], ["P", "4e", 0.2218, 0.5975, 0.9317], ["O", "4e", 0.0878, 0.6801, 0.0596], ["O", "4e", 0.1205, 0.5492, 0.683], ["O", "4e", 0.2689, 0.2221, 0.2554], ["O", "4e", 0.2837, 0.0173, 0.5961], ["O", "4e", 0.3954, 0.6757, 0.8899]], "relaxed_in": "r²SCAN+U (U = 2.5 eV on Fe)", "starting_structure": "a calculated one from the Materials Project"}, "ground_state": {"method": "r²SCAN+U", "program": "dft", "energy_above_hull_meV_per_atom": 0, "magnetic_order": "antiferromagnetic", "kind_of_order_is_decided_in_this_method": false}, "notes_on_the_results": {"notes": ["The direction of the lowest principal value lies 31° from a.", "The conductivity would be 15% higher without four-phonon scattering, and unchanged in the relaxation-time approximation.", "Our own correction for the longest sound waves, which phono3py's mesh samples poorly, gives 16% of the conductivity.", "Tunnelling isn't calculated again for the mean values without four-phonon scattering, with one isotope of each element and in grains, but is held at 0.39 W/(m K).", "By the fitted force constants, the lowest optical mode at Γ is 76 cm⁻¹, with 40% of its kinetic energy on O (17% on O3), 35% on Fe, 15% on Al and 10% on P; and the lowest mode of the waves that double the cell, at q = (0, 1/2, 0), is 51 cm⁻¹, with 40% of its kinetic energy on O, 32% on Fe, 14% on P and 14% on Al.", "A separate calculation of its harmonic spectrum, by frozen waves, found no imaginary mode at its own wavevectors.", "The remaining notes are on the crystal's structure and ground state.", "The magnetic order is undecided, since the lowest states are too close to rank with confidence.", "The gap depends on the order: in r²SCAN+U and on the same k-points, another state, with a net moment of 4.0 μB per formula unit, has a gap that is 0.15 eV narrower."]}, "run_times": {"this_property": ["Drawing of randomly displaced supercells: 4 s on 4 vCPUs (AMD EPYC).", "r²SCAN+U single point, 74 runs (spin-polarised): from 21 s (96 atoms, 2 k-points) to 4.2 min (160 atoms, 6 k-points) on 16 vCPUs (AMD EPYC), summing to 96 min.", "PBEsol+U single point, 3 runs (32 atoms, spin-polarised): from 14 s (36 k-points) to 31 s (108 k-points) on 16 vCPUs (AMD EPYC), summing to 63 s.", "PBEsol+U search for the lowest filling of the orbitals (32 atoms, 6 k-points, spin-polarised, light settings): 2.1 min on 4 vCPUs (AMD EPYC).", "PBEsol+U relaxation (32 atoms, 36 k-points, spin-polarised, 6 steps): 27 s on 16 vCPUs (AMD EPYC).", "PBEsol+U single point with band energies, 2 runs (32 atoms, 108 k-points, spin-polarised): 32 s (bands at 23 k-points) and 43 s (bands at 87 k-points) on 16 vCPUs (AMD EPYC).", "PBEsol+U DFPT permittivity and Born charges with their ground state (32 atoms, 24 k-points, spin-polarised): 7.9 min on 16 vCPUs (AMD EPYC).", "phono3py and FourPhonon, phonon Boltzmann transport with three-phonon scattering and randomly sampled four-phonon processes, after a fit of force constants to given forces (32 atoms, 245 three-phonon q-points): 15 min on 16 vCPUs (AMD EPYC).", "Together these used 33 vCPU-hours."]}}